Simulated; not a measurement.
{"formula": "AcSF", "space_group": "P4/nmm", "property": "point defect", "of": {"defect": "Fe on Ac's site"}, "method": {"name": "DD-RSH-CAM supercell at one k-point, with the atoms held where r²SCAN left them after a search in PBEsol, and corrected for its size", "program": "VASP 6.6.1, with our DFT code for the band gap and the permittivities, and pydefect 0.10.1 for the correction", "known_error": "Only four levels of V to Ni in semiconductors were checked, which were 0.5 eV from measured ones on average and up to 1.2."}, "notes": ["Charges from +1 to −3 were calculated, in a supercell of 48 atoms whose images lie 11.0 Å apart. There, at one mean-value k-point, away from Γ, VASP relaxed 33 defect structures with PBEsol, and then, with r²SCAN, the best at each charge that the defect held. A relaxation stops, often at its first step in the second functional, once it is predicted to gain under 4 meV more in the first or 8 meV in the second, and that gain is counted. One that runs out of steps may have up to 50 meV left. The size correction (after Kumagai and Oba) uses a static permittivity of 15.4 to 15.9 by axis.", "Where Fe has a partly filled d or f shell, its levels are less sure, since its structures and spins come from semilocal functionals, and a hybrid too can misplace such a shell.", "In our tests on seven alkali halides, DD-RSH-CAM's gap was within 0.45 eV of the measured one in five, and 0.8 and 1.3 eV too wide in the two fluorides. So this gap may be too wide, and levels may lie nearer one edge or both than is given.", "The remaining notes are on the crystal's structure and ground state.", "The gap in r²SCAN is typically 20 to 30% too narrow, by our tests."], "caution": "Some of these results are doubtful; see the notes after them.", "values": {"host_band_gap_eV": 3.58, "stable_charges": [1, 0, -1], "transition_levels": [{"charges": "+1/0", "above_valence_band_eV": 0.38, "below_conduction_band_eV": 3.2}, {"charges": "0/-1", "above_valence_band_eV": 1.27, "below_conduction_band_eV": 2.3}]}, "structure": {"origin_choice": 2, "cell": {"a": 4.218, "c": 7.1}, "sites": [["Ac", "2c", 0.25, 0.25, 0.2299], ["S", "2c", 0.25, 0.25, 0.6566], ["F", "2a", 0.75, 0.25, 0]], "relaxed_in": "r²SCAN", "starting_structure": "a guess, made by putting other elements into another crystal's structure, and relaxing or resizing it with learned potentials"}, "ground_state": {"method": "r²SCAN", "program": "our DFT code", "energy_above_hull_meV_per_atom": 0, "magnetic_order": "none"}, "notes_on_the_results": {"notes": ["VASP then ran DD-RSH-CAM on four of the defect's structures and on the perfect cell, with the atoms held. Those are the states that were stable in r²SCAN or might become so, with any other spin that lay lowest in PBEsol but that neither of the two could hold, and the hybrid hasn't tested any other charge. The valence-band top is the perfect cell's highest level, moved by r²SCAN's step from its k-point to the true top, and the gap of 3.6 eV is DD-RSH-CAM's by our DFT code. These values leave out spin–orbit coupling, which narrows the ground state's gap by 0.07 eV. DD-RSH-CAM's share of exact exchange falls from 100% at short range to 22% at long range, which is the inverse of the crystal's electronic permittivity, and is half way between at 0.4 Å.", "As the Fermi level rises through the gap, the defect's charge goes from +1 to 0, then −1. (+1/0) lies 0.38 eV above the valence-band top and 3.20 eV below the conduction-band bottom. (0/−1) lies 1.27 eV above the valence-band top and 2.30 eV below the conduction-band bottom.", "Counting from the valence-band top, the study from r²SCAN's energies, in HSE06's gap of 2.9 eV, has (+1/0) at 0.62 eV; (0/−1) at 1.36 eV. That puts (+1/0) 2.30 eV and (0/−1) 1.56 eV below HSE06's conduction-band bottom.", "At a charge of −1, with four unpaired electrons and 98% of the atoms' spin on one Fe, it has 3 S at 2.25 to 2.31 Å, where Ac had 4 F at 2.67 Å and 5 S at 3.03 to 3.09 Å (of which 2 S are now 3.78 Å away and 4 F are now 3.15 to 4.24 Å away), and lies 1.4 Å off the site. At a charge of 0, with five unpaired electrons and 89% of the atoms' spin on one Fe, it has 4 S at 2.21 to 2.44 Å, where Ac had 4 F at 2.67 Å and 5 S at 3.03 to 3.09 Å (of which 2 S are now 4.55 Å away and 4 F are now 3.45 to 5.49 Å away), and lies 2.4 Å off the site. At a charge of +1, with four unpaired electrons and 90% of the atoms' spin on one Fe, it has 4 S at 2.20 to 2.27 Å, where Ac had 4 F at 2.67 Å and 5 S at 3.03 to 3.09 Å (of which 1 S is now 3.65 Å away and 4 F are now 3.50 to 3.93 Å away), and lies 1.2 Å off the site, and 2 S atoms have moved 0.8 Å towards the defect's site.", "At a charge of +1, DD-RSH-CAM leaves a force of 0.8 eV/Å, net of any in the perfect cell, on an atom, so that state might gain up to some tenths of an eV by relaxing.", "At a charge of 0 it has moved so far that it is really an interstitial beside a vacancy. Only the nearest neighbours are listed, so longer bonds may be left out."]}, "run_times": {"this_property": ["Our DFT code, r²SCAN DFPT permittivity and Born charges with their ground state (6 atoms, 128 k-points, 128-point k-mesh for the field's response in a reduced basis, 864-point k-mesh for the sum of the electric susceptibility): 3.6 min on 4 vCPUs (Intel Xeon).", "Our DFT code, RPA@r²SCAN dielectric matrix at one q-point with its ground state (6 atoms, 4 k-points, 1,134 empty bands, 150 eV screening cutoff): 17 s on 16 vCPUs (Intel Xeon).", "Our DFT code, DD-RSH-CAM single point (6 atoms, 64 k-points): 13 s on 16 vCPUs (AMD EPYC).", "Our DFT code, DD-RSH-CAM's screened stand-in single point with band energies (6 atoms, 64 k-points, bands at 1 k-point): 58 s on 16 vCPUs (Intel Xeon).", "Our DFT code, r²SCAN single point (6 atoms, 64 k-points): 4 s on 4 vCPUs (Intel Xeon).", "Our DFT code, HSE06 single point with band energies (6 atoms, 64 k-points, bands at 1 k-point): 24 s on 16 vCPUs (AMD EPYC).", "Our DFT code, r²SCAN single point with band energies (6 atoms, 144 k-points, bands at 4 k-points): 7 s on 4 vCPUs (Intel Xeon).", "Our DFT code, r²SCAN DFPT Γ-point phonons, permittivity and Born charges with their ground state (6 atoms, 128 k-points, 128-point k-mesh for the field's response in a reduced basis, 864-point k-mesh for the sum of the electric susceptibility): 65 s on 16 vCPUs (Intel Xeon).", "pydefect, finite-size charge corrections, 33 runs: 1 to 4 s each on 4 vCPUs, summing to 88 s.", "Its runs, timed or not, include those on the perfect crystal, and the semilocal search for the defect's structures."]}}